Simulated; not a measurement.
{"material": "amorphous Al₀.₅B₀.₅O₀.₃₃N₀.₇₈ on Si", "family": "amorphous insulators on silicon, germanium and other cubic channels", "design": {"channel": "Si", "host": "Al", "guest": "B", "share": 0.5, "nitrogen": 0.7}, "what": "one periodic stack of amorphous Al₀.₅B₀.₅O₀.₃₃N₀.₇₈ and Si(001), with two interfaces", "formula": "Al39B39N70O28Si88", "method": "A stack is periodic, with two abrupt interfaces on Si(001), and has no native oxide, interlayer, hydrogen or fixed charge. The insulator has just enough extra anions to take the electrons of the faces' cut bonds. The insulator was melted and quenched between the faces by the learned potential PET-MAD, with every mass set to 25 u, under restraints that keep the channel whole, its back bonds free of anions, the anions apart and the film unpolarised. Then r²SCAN relaxed it for up to about eight steps at one k-point, with the channel's inner planes held, and lined up the two sides by the potentials at their atoms. The insulator's edges are medians over 6 cells of the glass alone, which PET-MAD quenched and r²SCAN relaxed. They are from PBE0 with 1/ε∞ of exact exchange, in one snapshot of PET-MAD's zero-point and 300 K vibrations. The channel's edges are HSE06's at r²SCAN's lattice, with the valence edge raised as spin–orbit coupling raises r²SCAN's. The code is our DFT code, but for the channel's lattice and spin–orbit shift and the glass's ε∞, which are VASP's.", "check_against_measurements": {"summary": "This method failed its check, against internal photoemission from one group on 12 channels and photoemission from seven groups on silicon. Between channels, a change in the insulator's conduction edge over the channel's valence edge was 0.68 eV off (root mean square), where 0.5 was allowed and predicting no change gives 0.70. A change of insulator was 0.69 eV off for electrons, against 0.64, and 0.87 for holes, against 0.92. Without silica, both were about twice as far off as predicting no change. Against internal photoemission, the conduction edges of insulators other than silica lay 0.5 eV too low on silicon, on average, and 0.5 eV too high on germanium. Barriers for holes were 0.7 eV too high on average, and Al₂O₃'s and HfO₂'s on silicon 0.9 to 2.3 eV too high. Nine of the alloy channels weren't compared, SiGe among them. The channel's gap, which the barrier for electrons subtracts, is unchecked, as are the density, the permittivity and the bonds.", "properties": {}}, "caveats": ["The potential feels no long-range field, and it sets where the ions near the interface end up, and so the interface's dipole. Melting eight pairs again in r²SCAN moved their mean barriers by up to 0.7 eV, and the standard errors leave that out.", "A stack has a gap if r²SCAN gives it over 0.3 eV at its one k-point. The others are averaged in, and the mean is unsound if they are the majority.", "By our own rule, a cell is partly crystallised if its cations' strongest Bragg peak is over half a perfect crystal's. Glassy ones have 0.15 to 0.4 of it, and some lie between.", "The hybrid's gaps of these glasses can miss those of real films by about 2 eV either way. Silica's is 9.9 eV against a measured 8.9 (Afanas'ev and Stesmans, 2000)."], "against_photoemission": "This very pair wasn't compared. In the check's AlN on Si, the insulator's conduction edge over the channel's valence edge is 1.70 eV below one group's measured value, and the barrier for holes is 0.53 eV below what follows from that group's gap of the insulator. Nitrogen moves the valence edge, and this design may miss by another amount.", "this_stack": {"electron_barrier_ev": 2.628, "hole_barrier_ev": 1.526, "r2scan_gap_at_one_k_point_ev": 0.013}, "mean_of_all_stacks": {"electron_barrier_ev": 2.005, "hole_barrier_ev": 2.148, "percent_with_a_gap": 60.0}, "partly_crystallised": false, "strongest_bragg_peak_of_the_cations": 0.13, "mean_atom_of_the_channel_faces": {"bonds_to_insulator_anions": 1.75, "bonds_to_insulator_cations": 0.25, "bonds_along_the_face": 0.125, "share_with_under_four_bonds": 0.125}, "largest_force_left_ev_angstrom": 0.107, "quench_ps": 13.8, "structure_from_learned_potential": {"lattice_angstrom": [[10.88, 0.0, 0.0], [0.0, 10.88, 0.0], [0.0, 0.0, 33.114]], "sites_fractional": [["Si", 0.9823, 0.9822, 0.4143], ["Si", 0.2921, 0.2731, 0.4144], ["Si", 0.0445, 0.5047, 0.4134], ["Si", 0.2267, 0.7372, 0.4138], ["Si", 0.5355, 0.0105, 0.4149], ["Si", 0.7266, 0.2136, 0.4124], ["Si", 0.5013, 0.4849, 0.4044], ["Si", 0.8035, 0.7765, 0.4037], ["Si", 0.1417, 0.3668, 0.3704], ["Si", 0.3835, 0.1155, 0.3739], ["Si", 0.124, 0.8779, 0.3715], ["Si", 0.382, 0.6382, 0.3723], ["Si", 0.6351, 0.3641, 0.3671], ["Si", 0.8739, 0.1181, 0.3706], ["Si", 0.638, 0.8737, 0.3707], ["Si", 0.8899, 0.6087, 0.3725], ["Si", 0.003, 0.2479, 0.3307], ["Si", 0.2516, 0.0015, 0.3306], ["Si", 0.9997, 0.7512, 0.33], ["Si", 0.2563, 0.5054, 0.33], ["Si", 0.4988, 0.2447, 0.3289], ["Si", 0.7529, 0.0008, 0.3276], ["Si", 0.5061, 0.7535, 0.3295], ["Si", 0.7539, 0.4997, 0.329], ["Si", 0.125, 0.125, 0.2875], ["Si", 0.375, 0.375, 0.2875], ["Si", 0.125, 0.625, 0.2875], ["Si", 0.375, 0.875, 0.2875], ["Si", 0.625, 0.125, 0.2875], ["Si", 0.875, 0.375, 0.2875], ["Si", 0.625, 0.625, 0.2875], ["Si", 0.875, 0.875, 0.2875], ["Si", 0.0, 0.0, 0.2464], ["Si", 0.25, 0.25, 0.2464], ["Si", 0.0, 0.5, 0.2464], ["Si", 0.25, 0.75, 0.2464], ["Si", 0.5, 0.0, 0.2464], ["Si", 0.75, 0.25, 0.2464], ["Si", 0.5, 0.5, 0.2464], ["Si", 0.75, 0.75, 0.2464], ["Si", 0.125, 0.375, 0.2053], ["Si", 0.375, 0.125, 0.2053], ["Si", 0.125, 0.875, 0.2053], ["Si", 0.375, 0.625, 0.2053], ["Si", 0.625, 0.375, 0.2053], ["Si", 0.875, 0.125, 0.2053], ["Si", 0.625, 0.875, 0.2053], ["Si", 0.875, 0.625, 0.2053], ["Si", 0.0, 0.25, 0.1643], ["Si", 0.25, 0.0, 0.1643], ["Si", 0.0, 0.75, 0.1643], ["Si", 0.25, 0.5, 0.1643], ["Si", 0.5, 0.25, 0.1643], ["Si", 0.75, 0.0, 0.1643], ["Si", 0.5, 0.75, 0.1643], ["Si", 0.75, 0.5, 0.1643], ["Si", 0.125, 0.125, 0.1232], ["Si", 0.375, 0.375, 0.1232], ["Si", 0.125, 0.625, 0.1232], ["Si", 0.375, 0.875, 0.1232], ["Si", 0.625, 0.125, 0.1232], ["Si", 0.875, 0.375, 0.1232], ["Si", 0.625, 0.625, 0.1232], ["Si", 0.875, 0.875, 0.1232], ["Si", 0.0022, 0.9975, 0.0829], ["Si", 0.2502, 0.2549, 0.0815], ["Si", 0.9997, 0.4972, 0.0834], ["Si", 0.2544, 0.7547, 0.0826], ["Si", 0.4978, 0.0004, 0.0805], ["Si", 0.7463, 0.2551, 0.0807], ["Si", 0.5001, 0.499, 0.0827], ["Si", 0.7474, 0.7538, 0.0817], ["Si", 0.1253, 0.3815, 0.0408], ["Si", 0.3758, 0.1329, 0.0401], ["Si", 0.14, 0.8876, 0.0417], ["Si", 0.3803, 0.6288, 0.0427], ["Si", 0.6225, 0.3866, 0.0378], ["Si", 0.8732, 0.1203, 0.0444], ["Si", 0.6304, 0.8848, 0.0379], ["Si", 0.8752, 0.6239, 0.0444], ["Si", 0.0096, 0.2325, 0.0045], ["Si", 0.2275, 0.0458, 0.9964], ["Si", 0.0181, 0.7426, 0.01], ["Si", 0.2254, 0.5378, 0.001], ["Si", 0.5123, 0.2414, 0.9972], ["Si", 0.7327, 0.038, 0.9958], ["Si", 0.5613, 0.6999, 0.0116], ["Si", 0.7262, 0.5444, 0.9987], ["N", 0.322, 0.0182, 0.8061], ["B", 0.3609, 0.7353, 0.8089], ["Al", 0.1007, 0.3929, 0.7343], ["N", 0.0376, 0.0702, 0.4569], ["Al", 0.3074, 0.556, 0.6329], ["N", 0.1202, 0.6506, 0.9859], ["O", 0.251, 0.2872, 0.9093], ["Al", 0.0664, 0.1452, 0.8002], ["Al", 0.0048, 0.5483, 0.6642], ["N", 0.8449, 0.6993, 0.5231], ["N", 0.359, 0.8076, 0.5962], ["Al", 0.1594, 0.9499, 0.6852], ["B", 0.1847, 0.8207, 0.5023], ["B", 0.7326, 0.7434, 0.5071], ["N", 0.2134, 0.4557, 0.5147], ["N", 0.4436, 0.7582, 0.5368], ["N", 0.0454, 0.8155, 0.598], ["N", 0.7699, 0.5095, 0.951], ["O", 0.8072, 0.3543, 0.7886], ["Al", 0.2276, 0.9362, 0.7655], ["B", 0.9412, 0.9134, 0.8826], ["N", 0.0089, 0.2786, 0.7663], ["B", 0.3423, 0.8539, 0.6401], ["O", 0.0783, 0.2779, 0.6322], ["N", 0.1198, 0.6178, 0.8881], ["N", 0.1269, 0.4326, 0.5826], ["Al", 0.4004, 0.3169, 0.6008], ["Al", 0.234, 0.642, 0.711], ["B", 0.6415, 0.344, 0.5839], ["O", 0.2298, 0.054, 0.7238], ["B", 0.5088, 0.7224, 0.653], ["B", 0.3606, 0.8864, 0.4577], ["N", 0.2843, 0.3708, 0.6378], ["N", 0.3023, 0.5853, 0.5759], ["N", 0.0903, 0.7298, 0.5041], ["Al", 0.1966, 0.6496, 0.9355], ["O", 0.8154, 0.7807, 0.6084], ["B", 0.9492, 0.9148, 0.7832], ["N", 0.402, 0.6155, 0.7293], ["Al", 0.9887, 0.7938, 0.7181], ["N", 0.7662, 0.4948, 0.4966], ["N", 0.9906, 0.9335, 0.6835], ["O", 0.37, 0.4905, 0.8751], ["B", 0.4766, 0.5205, 0.7244], ["N", 0.7603, 0.0894, 0.5156], ["N", 0.6548, 0.161, 0.8234], ["B", 0.7805, 0.9606, 0.5191], ["O", 0.0628, 0.9862, 0.782], ["O", 0.9208, 0.1934, 0.8241], ["Al", 0.4552, 0.782, 0.7276], ["Al", 0.3163, 0.3068, 0.5095], ["N", 0.5431, 0.9197, 0.8191], ["B", 0.4209, 0.9333, 0.8012], ["N", 0.3738, 0.1937, 0.6845], ["N", 0.1507, 0.6125, 0.4292], ["B", 0.471, 0.139, 0.6613], ["N", 0.6274, 0.1163, 0.4324], ["N", 0.2329, 0.2201, 0.4627], ["B", 0.9971, 0.4939, 0.5809], ["Al", 0.8717, 0.3746, 0.4783], ["Al", 0.3576, 0.4071, 0.9234], ["O", 0.9184, 0.5848, 0.8326], ["Al", 0.2364, 0.5509, 0.8521], ["O", 0.6059, 0.8568, 0.7319], ["B", 0.225, 0.4999, 0.5567], ["N", 0.6379, 0.1556, 0.9838], ["N", 0.0076, 0.4564, 0.4611], ["N", 0.7147, 0.2486, 0.708], ["O", 0.5764, 0.4391, 0.8226], ["B", 0.8907, 0.8924, 0.9531], ["N", 0.8331, 0.9717, 0.7865], ["N", 0.6961, 0.582, 0.6161], ["N", 0.7916, 0.9791, 0.951], ["N", 0.6297, 0.0652, 0.9026], ["N", 0.5699, 0.4912, 0.4524], ["N", 0.3047, 0.019, 0.9493], ["B", 0.369, 0.696, 0.5676], ["B", 0.1618, 0.3595, 0.6181], ["O", 0.5943, 0.531, 0.9021], ["B", 0.0112, 0.2745, 0.6674], ["Al", 0.6206, 0.2074, 0.9299], ["B", 0.5692, 0.5307, 0.6189], ["N", 0.167, 0.8004, 0.731], ["N", 0.6924, 0.7507, 0.8109], ["Al", 0.9224, 0.7984, 0.5641], ["Al", 0.0103, 0.5054, 0.8658], ["N", 0.9322, 0.6869, 0.6829], ["B", 0.4814, 0.3978, 0.4628], ["Al", 0.515, 0.5433, 0.8551], ["O", 0.6904, 0.8681, 0.5157], ["Al", 0.951, 0.8022, 0.4864], ["O", 0.1386, 0.5518, 0.7501], ["Al", 0.8858, 0.277, 0.7192], ["Al", 0.8018, 0.0786, 0.829], ["N", 0.8355, 0.9892, 0.8762], ["N", 0.415, 0.804, 0.6729], ["N", 0.9586, 0.1675, 0.6844], ["B", 0.7489, 0.0114, 0.9091], ["Al", 0.9521, 0.8004, 0.6428], ["N", 0.4756, 0.6015, 0.6392], ["Al", 0.5375, 0.8041, 0.4945], ["O", 0.7092, 0.3383, 0.9132], ["B", 0.1371, 0.1439, 0.4592], ["B", 0.9106, 0.0433, 0.684], ["N", 0.985, 0.3918, 0.6916], ["B", 0.2925, 0.1039, 0.8377], ["O", 0.9664, 0.2553, 0.5136], ["N", 0.6286, 0.7782, 0.649], ["Al", 0.8727, 0.3731, 0.9329], ["O", 0.3918, 0.1131, 0.8683], ["O", 0.1425, 0.4285, 0.8384], ["O", 0.4666, 0.3437, 0.498], ["Al", 0.6454, 0.9191, 0.6809], ["B", 0.6893, 0.1228, 0.6901], ["O", 0.9083, 0.2964, 0.9764], ["Al", 0.1192, 0.5732, 0.4828], ["N", 0.2967, 0.5224, 0.956], ["N", 0.4001, 0.38, 0.4276], ["N", 0.2264, 0.2968, 0.7147], ["Al", 0.3485, 0.1602, 0.9195], ["N", 0.4686, 0.6967, 0.8315], ["B", 0.9089, 0.2861, 0.7943], ["Al", 0.1162, 0.6931, 0.777], ["Al", 0.6833, 0.8935, 0.779], ["Al", 0.4659, 0.1304, 0.5677], ["B", 0.8537, 0.5628, 0.5203], ["Al", 0.1916, 0.8796, 0.588], ["N", 0.4774, 0.9191, 0.4568], ["B", 0.6303, 0.3382, 0.7131], ["N", 0.9093, 0.9323, 0.5227], ["B", 0.7945, 0.4963, 0.6066], ["B", 0.6913, 0.1646, 0.5375], ["B", 0.6813, 0.4681, 0.9213], ["O", 0.0288, 0.8754, 0.8553], ["N", 0.2448, 0.9396, 0.6396], ["N", 0.619, 0.226, 0.5619], ["Al", 0.9281, 0.1016, 0.5011], ["N", 0.5719, 0.074, 0.6778], ["N", 0.3366, 0.2324, 0.5575], ["N", 0.5429, 0.4106, 0.6019], ["O", 0.962, 0.8634, 0.9208], ["N", 0.1779, 0.1652, 0.8406], ["O", 0.8147, 0.2631, 0.4483], ["N", 0.9606, 0.7781, 0.7757], ["N", 0.2537, 0.8283, 0.4609], ["O", 0.9147, 0.8321, 0.9882], ["O", 0.2131, 0.8992, 0.5327], ["B", 0.7156, 0.7128, 0.6249], ["N", 0.2491, 0.8065, 0.9141], ["Al", 0.1277, 0.2968, 0.873], ["N", 0.1769, 0.5863, 0.6644], ["N", 0.1152, 0.1406, 0.986], ["B", 0.2766, 0.1717, 0.7129], ["Al", 0.8446, 0.697, 0.8079], ["B", 0.4344, 0.8636, 0.5637], ["N", 0.9245, 0.5169, 0.6146], ["Al", 0.6649, 0.3181, 0.8115], ["N", 0.9578, 0.5037, 0.5394], ["N", 0.8974, 0.8582, 0.4361], ["O", 0.761, 0.3832, 0.5893], ["N", 0.7807, 0.0256, 0.6884], ["Al", 0.0631, 0.3776, 0.5267], ["B", 0.6628, 0.5527, 0.4763], ["N", 0.9852, 0.366, 0.8944], ["N", 0.2325, 0.6989, 0.8201], ["B", 0.2803, 0.9114, 0.9307], ["B", 0.5715, 0.7788, 0.8233], ["Al", 0.5544, 0.0647, 0.8532], ["O", 0.4639, 0.1698, 0.6207], ["N", 0.5549, 0.427, 0.7221], ["N", 0.4618, 0.2726, 0.9456], ["B", 0.2969, 0.3022, 0.6769], ["N", 0.3765, 0.8309, 0.7757], ["N", 0.6494, 0.6855, 0.4814], ["Al", 0.1477, 0.774, 0.8686], ["O", 0.4821, 0.9759, 0.5585]]}, "structure_after_r2scan": {"lattice_angstrom": [[10.88, 0.0, 0.0], [0.0, 10.88, 0.0], [0.0, 0.0, 33.114]], "sites_fractional": [["Si", 0.9771, 0.9805, 0.4136], ["Si", 0.2834, 0.2706, 0.4127], ["Si", 0.0378, 0.5045, 0.4112], ["Si", 0.2207, 0.7345, 0.4136], ["Si", 0.5265, 0.0075, 0.4141], ["Si", 0.7233, 0.2141, 0.4113], ["Si", 0.4937, 0.4836, 0.403], ["Si", 0.7965, 0.7748, 0.4021], ["Si", 0.1365, 0.3662, 0.3689], ["Si", 0.378, 0.1139, 0.3731], ["Si", 0.1208, 0.8768, 0.3712], ["Si", 0.3771, 0.6382, 0.372], ["Si", 0.6314, 0.3648, 0.3669], ["Si", 0.8717, 0.1171, 0.3697], ["Si", 0.6318, 0.8726, 0.3698], ["Si", 0.8848, 0.6074, 0.3709], ["Si", 0.0005, 0.2465, 0.3297], ["Si", 0.249, 0.9995, 0.3299], ["Si", 0.9972, 0.7511, 0.3296], ["Si", 0.2544, 0.504, 0.3296], ["Si", 0.497, 0.243, 0.3289], ["Si", 0.7507, 0.9992, 0.3275], ["Si", 0.5029, 0.7511, 0.3287], ["Si", 0.7506, 0.4977, 0.3281], ["Si", 0.125, 0.125, 0.2875], ["Si", 0.375, 0.375, 0.2875], ["Si", 0.125, 0.625, 0.2875], ["Si", 0.375, 0.875, 0.2875], ["Si", 0.625, 0.125, 0.2875], ["Si", 0.875, 0.375, 0.2875], ["Si", 0.625, 0.625, 0.2875], ["Si", 0.875, 0.875, 0.2875], ["Si", 0.0, 0.0, 0.2464], ["Si", 0.25, 0.25, 0.2464], ["Si", 0.0, 0.5, 0.2464], ["Si", 0.25, 0.75, 0.2464], ["Si", 0.5, 0.0, 0.2464], ["Si", 0.75, 0.25, 0.2464], ["Si", 0.5, 0.5, 0.2464], ["Si", 0.75, 0.75, 0.2464], ["Si", 0.125, 0.375, 0.2053], ["Si", 0.375, 0.125, 0.2053], ["Si", 0.125, 0.875, 0.2053], ["Si", 0.375, 0.625, 0.2053], ["Si", 0.625, 0.375, 0.2053], ["Si", 0.875, 0.125, 0.2053], ["Si", 0.625, 0.875, 0.2053], ["Si", 0.875, 0.625, 0.2053], ["Si", 0.0, 0.25, 0.1643], ["Si", 0.25, 0.0, 0.1643], ["Si", 0.0, 0.75, 0.1643], ["Si", 0.25, 0.5, 0.1643], ["Si", 0.5, 0.25, 0.1643], ["Si", 0.75, 0.0, 0.1643], ["Si", 0.5, 0.75, 0.1643], ["Si", 0.75, 0.5, 0.1643], ["Si", 0.125, 0.125, 0.1232], ["Si", 0.375, 0.375, 0.1232], ["Si", 0.125, 0.625, 0.1232], ["Si", 0.375, 0.875, 0.1232], ["Si", 0.625, 0.125, 0.1232], ["Si", 0.875, 0.375, 0.1232], ["Si", 0.625, 0.625, 0.1232], ["Si", 0.875, 0.875, 0.1232], ["Si", 0.9985, 0.0014, 0.0825], ["Si", 0.2474, 0.2555, 0.0812], ["Si", 0.9966, 0.4991, 0.0827], ["Si", 0.2515, 0.7569, 0.0825], ["Si", 0.4957, 0.0013, 0.0805], ["Si", 0.7432, 0.2558, 0.0803], ["Si", 0.4988, 0.4999, 0.0822], ["Si", 0.7472, 0.7539, 0.0817], ["Si", 0.1212, 0.3815, 0.0401], ["Si", 0.3696, 0.1303, 0.0395], ["Si", 0.1322, 0.8866, 0.0417], ["Si", 0.3726, 0.6271, 0.0424], ["Si", 0.6171, 0.3838, 0.0366], ["Si", 0.8655, 0.12, 0.0428], ["Si", 0.6263, 0.8837, 0.0378], ["Si", 0.8692, 0.6224, 0.0428], ["Si", 0.0033, 0.2342, 0.0033], ["Si", 0.219, 0.0414, 0.9963], ["Si", 0.0105, 0.7443, 0.0091], ["Si", 0.2185, 0.5373, 0.9997], ["Si", 0.5036, 0.2386, 0.996], ["Si", 0.7245, 0.0363, 0.9942], ["Si", 0.5572, 0.6952, 0.0139], ["Si", 0.7199, 0.5395, 0.9974], ["N", 0.2972, 0.0142, 0.8051], ["B", 0.3326, 0.7239, 0.8064], ["Al", 0.0714, 0.3901, 0.734], ["N", 0.0264, 0.069, 0.456], ["Al", 0.2815, 0.5543, 0.6336], ["N", 0.113, 0.6505, 0.9854], ["O", 0.234, 0.2835, 0.9098], ["Al", 0.0506, 0.1414, 0.8014], ["Al", 0.9737, 0.5501, 0.664], ["N", 0.8306, 0.6974, 0.5213], ["N", 0.3342, 0.8056, 0.5942], ["Al", 0.1361, 0.9497, 0.6838], ["B", 0.1707, 0.8182, 0.5012], ["B", 0.7177, 0.7413, 0.5057], ["N", 0.1936, 0.45, 0.5148], ["N", 0.4228, 0.7519, 0.5356], ["N", 0.0198, 0.822, 0.5965], ["N", 0.7562, 0.5076, 0.9487], ["O", 0.7847, 0.3153, 0.7712], ["Al", 0.1985, 0.9311, 0.7634], ["B", 0.9183, 0.9021, 0.8797], ["N", 0.012, 0.2822, 0.7715], ["B", 0.3192, 0.8536, 0.6388], ["O", 0.0477, 0.2833, 0.6362], ["N", 0.1042, 0.61, 0.8882], ["N", 0.1034, 0.4283, 0.5832], ["Al", 0.3747, 0.3131, 0.6004], ["Al", 0.1934, 0.6474, 0.7117], ["B", 0.6176, 0.3384, 0.5837], ["O", 0.2017, 0.0583, 0.7229], ["B", 0.4844, 0.7174, 0.6515], ["B", 0.3507, 0.8867, 0.4575], ["N", 0.259, 0.3691, 0.6371], ["N", 0.2784, 0.5823, 0.576], ["N", 0.0791, 0.7251, 0.5006], ["Al", 0.1841, 0.6474, 0.9346], ["O", 0.7888, 0.7797, 0.6061], ["B", 0.9247, 0.9116, 0.7808], ["N", 0.3607, 0.6153, 0.7282], ["Al", 0.9713, 0.7982, 0.7164], ["N", 0.7533, 0.4925, 0.4946], ["N", 0.9633, 0.9429, 0.6809], ["O", 0.3621, 0.4775, 0.8734], ["B", 0.4305, 0.517, 0.7239], ["N", 0.74, 0.088, 0.5144], ["N", 0.6291, 0.1494, 0.8191], ["B", 0.7632, 0.9598, 0.5179], ["O", 0.0369, 0.9844, 0.7811], ["O", 0.8931, 0.1808, 0.8192], ["Al", 0.4209, 0.7783, 0.7261], ["Al", 0.2991, 0.3069, 0.5085], ["N", 0.5168, 0.9086, 0.8179], ["B", 0.3928, 0.9256, 0.8005], ["N", 0.3491, 0.1938, 0.6841], ["N", 0.1475, 0.6068, 0.4273], ["B", 0.4365, 0.1296, 0.6597], ["N", 0.6179, 0.1183, 0.4275], ["N", 0.2227, 0.2186, 0.4601], ["B", 0.9742, 0.4923, 0.5804], ["Al", 0.8635, 0.3739, 0.4776], ["Al", 0.3446, 0.4009, 0.9229], ["O", 0.936, 0.5916, 0.8221], ["Al", 0.227, 0.5441, 0.8533], ["O", 0.575, 0.8474, 0.7313], ["B", 0.2041, 0.4955, 0.5571], ["N", 0.6278, 0.1521, 0.982], ["N", 0.9921, 0.458, 0.4572], ["N", 0.6607, 0.2477, 0.6981], ["O", 0.5748, 0.4318, 0.8175], ["B", 0.8803, 0.8917, 0.9512], ["N", 0.805, 0.9605, 0.7838], ["N", 0.6706, 0.5788, 0.6132], ["N", 0.7804, 0.9774, 0.9489], ["N", 0.6131, 0.0593, 0.9004], ["N", 0.5587, 0.4884, 0.4509], ["N", 0.2914, 0.0122, 0.9486], ["B", 0.3479, 0.6922, 0.5674], ["B", 0.1335, 0.3594, 0.6204], ["O", 0.5886, 0.5275, 0.8966], ["B", 0.9756, 0.2787, 0.671], ["Al", 0.6058, 0.2013, 0.9281], ["B", 0.5443, 0.526, 0.6175], ["N", 0.1456, 0.8143, 0.7225], ["N", 0.6699, 0.7393, 0.8109], ["Al", 0.8962, 0.7988, 0.5638], ["Al", 0.9998, 0.4988, 0.8633], ["N", 0.908, 0.6941, 0.6805], ["B", 0.4692, 0.395, 0.4611], ["Al", 0.5039, 0.5312, 0.8507], ["O", 0.6743, 0.8649, 0.5153], ["Al", 0.9396, 0.8001, 0.486], ["O", 0.1013, 0.5519, 0.7486], ["Al", 0.821, 0.291, 0.7151], ["Al", 0.7769, 0.068, 0.826], ["N", 0.814, 0.9789, 0.8732], ["N", 0.3912, 0.8004, 0.6706], ["N", 0.9137, 0.1759, 0.6874], ["B", 0.7323, 0.0056, 0.9071], ["Al", 0.9244, 0.8119, 0.6416], ["N", 0.4503, 0.5972, 0.6376], ["Al", 0.5219, 0.8003, 0.495], ["O", 0.694, 0.3331, 0.9126], ["B", 0.1256, 0.1433, 0.4586], ["B", 0.876, 0.0473, 0.6841], ["N", 0.9454, 0.3968, 0.6937], ["B", 0.2707, 0.0955, 0.8383], ["O", 0.9549, 0.2526, 0.5126], ["N", 0.6047, 0.7717, 0.6476], ["Al", 0.8565, 0.3689, 0.931], ["O", 0.3727, 0.105, 0.8679], ["O", 0.1335, 0.4223, 0.8391], ["O", 0.4493, 0.341, 0.4959], ["Al", 0.6154, 0.9098, 0.6804], ["B", 0.6486, 0.1149, 0.6855], ["O", 0.905, 0.2976, 0.9741], ["Al", 0.1049, 0.5663, 0.4817], ["N", 0.2863, 0.5212, 0.9541], ["N", 0.392, 0.3776, 0.4243], ["N", 0.1988, 0.3002, 0.7123], ["Al", 0.3316, 0.1552, 0.9191], ["N", 0.4441, 0.6823, 0.8271], ["B", 0.8962, 0.2686, 0.7878], ["Al", 0.0608, 0.6548, 0.7876], ["Al", 0.655, 0.8835, 0.7779], ["Al", 0.4412, 0.1251, 0.567], ["B", 0.8386, 0.5606, 0.5191], ["Al", 0.1687, 0.8809, 0.5874], ["N", 0.4681, 0.9179, 0.4558], ["B", 0.5719, 0.3302, 0.7066], ["N", 0.8921, 0.9322, 0.5197], ["B", 0.7689, 0.4933, 0.6048], ["B", 0.6697, 0.1607, 0.5371], ["B", 0.6681, 0.4645, 0.9188], ["O", 0.999, 0.8539, 0.8515], ["N", 0.2243, 0.943, 0.6377], ["N", 0.5959, 0.2202, 0.5615], ["Al", 0.91, 0.1015, 0.4996], ["N", 0.5342, 0.0579, 0.6747], ["N", 0.3149, 0.2307, 0.5558], ["N", 0.5183, 0.4048, 0.601], ["O", 0.9465, 0.8584, 0.9181], ["N", 0.1555, 0.1531, 0.8437], ["O", 0.809, 0.2562, 0.4487], ["N", 0.9396, 0.7761, 0.7722], ["N", 0.2445, 0.8265, 0.4594], ["O", 0.9103, 0.8356, 0.9865], ["O", 0.1932, 0.8989, 0.5311], ["B", 0.6909, 0.7088, 0.6231], ["N", 0.2317, 0.8044, 0.9108], ["Al", 0.1106, 0.2907, 0.8734], ["N", 0.1464, 0.5814, 0.6641], ["N", 0.1077, 0.1384, 0.9859], ["B", 0.2494, 0.1741, 0.7122], ["Al", 0.8262, 0.7038, 0.8067], ["B", 0.4112, 0.8595, 0.5619], ["N", 0.8987, 0.5155, 0.6131], ["Al", 0.6452, 0.3019, 0.8032], ["N", 0.9409, 0.4996, 0.538], ["N", 0.891, 0.8557, 0.4338], ["O", 0.7374, 0.3789, 0.5879], ["N", 0.746, 0.0231, 0.6857], ["Al", 0.0481, 0.3695, 0.5312], ["B", 0.6499, 0.5507, 0.4752], ["N", 0.9611, 0.361, 0.8898], ["N", 0.2069, 0.6857, 0.8191], ["B", 0.2633, 0.907, 0.9289], ["B", 0.546, 0.7673, 0.822], ["Al", 0.5324, 0.0562, 0.8516], ["O", 0.4325, 0.1643, 0.6193], ["N", 0.5036, 0.4203, 0.7196], ["N", 0.4481, 0.2673, 0.9446], ["B", 0.2719, 0.3021, 0.6761], ["N", 0.3445, 0.8248, 0.7751], ["N", 0.6348, 0.6837, 0.4799], ["Al", 0.1268, 0.7658, 0.8676], ["O", 0.4598, 0.9715, 0.5555]]}, "definitions": "The barrier for holes is the channel's valence edge less the insulator's, and that for electrons is the insulator's conduction edge less the channel's. By our own rule, the glass's valence edge passes over one filled level for every 20 anions, which in oxides usually puts it 0.2 to 0.7 eV under the highest, and with nitrogen can put it further. Its conduction edge passes over up to as many empty levels that are spread over fewer than ten atoms.", "run_times": ["r²SCAN and HSE06 on the channel's crystal in our DFT code (8 atoms): 26 s on 16 vCPUs (Intel Xeon).", "melt, quench and vibrations of the glass with PET-MAD, 6 runs (139 atoms): 1,760 to 4,435 s each on 4 vCPUs (AMD EPYC, Intel Xeon).", "r²SCAN relaxation of the glass in our DFT code, 6 runs (139 atoms): 171 to 433 s each on 16 vCPUs (AMD EPYC, Intel Xeon).", "levels of the glass in our DFT code, once with HSE06 and twice with dielectric-dependent PBE0, 6 runs (139 atoms): 123 to 656 s each on 16 vCPUs (AMD EPYC, Intel Xeon).", "melt and quench of the insulator on the channel with PET-MAD, 10 runs (264 atoms): 1,373 to 1,702 s each on 16 vCPUs (AMD EPYC, Intel Xeon).", "r²SCAN relaxation of the stack in our DFT code, 10 runs (264 atoms): 94 to 337 s each on 16 vCPUs (AMD EPYC, Intel Xeon)."]}